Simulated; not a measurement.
{"formula": "C4H12Cl2FeO4", "space_group": "P2_1/c", "property": "refractive index and optical absorption", "method": {"name": "r²SCAN+rVV10 by independent particles, moved to HSE06's gap, without excitons, local fields, phonons or spin–orbit coupling", "program": "dft", "known_error": "We have no test on magnets, and in our tests on 54 other crystals with direct gaps over 1.2 eV, it missed the refractive index measured below the gap by 3% on average."}, "notes": ["The onsets share the error of HSE06's gap. In our tests on 44 magnetic insulators of 3d metals, HSE06 missed the measured gap, mostly an edge of absorption, by 0.7 eV on average, and was usually too wide.", "Coordinates of k are in the reciprocal axes of the conventional cell.", "The remaining notes are on the crystal's structure and ground state.", "Without a U, the gap in r²SCAN+rVV10 of a compound with moments on an open d shell can be several times too narrow.", "r²SCAN+rVV10 can choose the wrong magnetic order, or give one to a crystal that really has none."], "caution": "Some of these results are doubtful; see the notes after them.", "structure": {"cell": {"a": 6.777, "b": 9.263, "c": 7.947, "beta": 118.72}, "sites": [["Fe", "2a", 0, 0, 0], ["H", "4e", 0.0634, 0.0891, 0.3435], ["H", "4e", 0.1084, 0.5774, 0.858], ["H", "4e", 0.2642, 0.2073, 0.8661], ["H", "4e", 0.3294, 0.5143, 0.223], ["H", "4e", 0.4726, 0.6218, 0.7541], ["H", "4e", 0.4485, 0.704, 0.4487], ["C", "4e", 0.4082, 0.1384, 0.9515], ["C", "4e", 0.4711, 0.0516, 0.8241], ["O", "4e", 0.1178, 0.0106, 0.2935], ["O", "4e", 0.3449, 0.0439, 0.0615], ["Cl", "4e", 0.0638, 0.7389, 0.0274]], "relaxed_in": "r²SCAN+rVV10", "starting_structure": "a measured one from the Crystallography Open Database"}, "values": {"refractive_index_at_long_wavelengths": 1.57, "electronic_permittivity": 2.45, "refractive_index_at_589_nm": 1.58, "refractive_index_at_589_nm_by_polarisation": {"at 55° from a": 1.55, "at 26° from c": 1.57, "along b": 1.62}, "birefringence_at_long_wavelengths": 0.069, "birefringence_at_589_nm": 0.072, "abbe_number": 75, "onset_of_direct_absorption_at_1_per_μm_eV": 5.87, "onset_above_band_gap_eV": 1.77, "onset_of_direct_absorption_at_10_per_μm_eV": 6.85, "direct_absorption_at_589_nm_per_μm": 0, "efficiency_of_an_ideal_solar_cell_0.5_μm_thick_by_direct_absorption_percent": 0.0}, "ground_state": {"method": "r²SCAN+rVV10", "program": "dft", "energy_above_hull_meV_per_atom": 125, "magnetic_order": "antiferromagnetic"}, "notes_on_the_results": {"notes": ["Every transition is moved up by 2.87 eV, which makes the least direct gap 4.11 eV, as in HSE06. That is also its band gap, to within 0.02 eV.", "The transition across r²SCAN+rVV10's least direct gap, at the zone-boundary point k = (0.5, 0.5, −0.5), is forbidden or nearly so: its Kane energy 2|p|²/m is under 0.01 eV. No transition at that point up to 3.0 eV higher has a mean Kane energy of 1 eV.", "Direct absorption that is under 1 per μm, but can still matter in a thick piece, begins at the least direct gap of 4.11 eV.", "Some polarisation reaches 1 per μm at 4.40 eV, but from 4.41 to 5.85 eV none does, and only at 6.13 eV do they all. The first polarisation lies along a and the last at 53° from a, 55° apart. In between, the strongest absorption falls back to 0.00 per μm, at 4.57 eV.", "Up to 11 eV, the mean ε₂, smoothed, has peaks of 0.37 at 6.9 eV, 0.41 at 7.5 eV, 1.2 at 9.2 eV and 1.5 at 10.1 eV.", "The shift exceeds the gap that it corrects, so the strength of the absorption near the edge is uncertain. Where that absorption is strong, the index is uncertain too, even at long wavelengths. In a magnet one shift for all transitions is crude, and those within an ion's own shell, which colour many such crystals, are missing. Local fields would lower the index and the absorption most for light polarised perpendicular to its chains.", "A weaker band lies below the main absorption, and the onset at 1 per μm may be either's."]}, "run_times": {"this_property": ["HSE06 single point with band energies (46 atoms, 20 k-points, bands at 6 k-points, spin-polarised): 1.9 min on 16 vCPUs (AMD EPYC).", "r²SCAN+rVV10 single point with independent-particle optics, 2 runs (46 atoms, 90 k-points, spin-polarised): 2.1 min (1 k-point for the optics, 65 empty bands) and 34 min (119 empty bands) on 16 vCPUs (AMD EPYC).", "Together these used 10 vCPU-hours."]}}